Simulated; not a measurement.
{"formula": "Rb2CO3", "space_group": "Pnma", "property": "refractive index and optical absorption", "method": {"name": "r²SCAN by independent particles, moved to HSE06's gap, without excitons, local fields, phonons or spin–orbit coupling", "program": "dft", "known_error": "In our tests on 54 crystals with direct gaps over 1.2 eV, it missed the refractive index measured below the gap by 3% on average, while Abbe numbers were about a quarter too high, and absorption near the edge was often only half the measured."}, "notes": ["The remaining notes are on the crystal's structure and ground state.", "The gap in r²SCAN is typically 20 to 30% too narrow, by our tests."], "values": {"refractive_index_at_long_wavelengths": 1.53, "electronic_permittivity": 2.35, "refractive_index_at_589_nm": 1.55, "refractive_index_at_589_nm_by_polarisation": {"along a": 1.49, "along b": 1.58, "along c": 1.57}, "birefringence_at_long_wavelengths": 0.082, "birefringence_at_589_nm": 0.087, "abbe_number": 65, "onset_of_direct_absorption_at_1_per_μm_eV": 6.59, "onset_above_band_gap_eV": 1.56, "onset_of_direct_absorption_at_10_per_μm_eV": 7.8, "direct_absorption_at_589_nm_per_μm": 0, "efficiency_of_an_ideal_solar_cell_0.5_μm_thick_by_direct_absorption_percent": 0.0}, "structure": {"cell": {"a": 7.484, "b": 5.952, "c": 9.98}, "sites": [["Rb", "4c", 0.0329, 0.25, 0.2265], ["Rb", "4c", 0.1841, 0.25, 0.5823], ["C", "4c", 0.2568, 0.25, 0.9176], ["O", "4c", 0.3221, 0.25, 0.0379], ["O", "8d", 0.2258, 0.0618, 0.8575]], "relaxed_in": "r²SCAN", "starting_structure": "a calculated one from the Materials Project"}, "ground_state": {"method": "r²SCAN", "program": "dft", "energy_above_hull_meV_per_atom": 0, "magnetic_order": "none"}, "notes_on_the_results": {"notes": ["Every transition is moved up by 1.14 eV, which makes the least direct gap 5.03 eV, as in HSE06. That is also its band gap.", "The transition across r²SCAN's least direct gap, at Γ, is forbidden or nearly so: its Kane energy 2|p|²/m is under 0.01 eV. The first transition at that point whose mean Kane energy is 1 eV or more lies 1.53 eV higher.", "Direct absorption that is under 1 per μm, but can still matter in a thick piece, begins at the least direct gap of 5.03 eV.", "Some polarisation reaches 1 per μm at 6.57 eV, and at 6.88 eV all of them do, a spread of 0.30 eV. By axis, it is first reached at 6.88 eV along a, 6.58 eV along b and 6.57 eV along c.", "Up to 12 eV, the mean ε₂, smoothed, has peaks of 5.2 at 8.7 eV and 1.5 at 10.1 eV.", "The onsets share the error of HSE06's gap. In our tests on crystals other than halides to which it gave 4 to 6 eV, HSE06 missed 14 measured band gaps by 0.4 eV on average, nearly always too narrow, and 28 edges of absorption by as much, either way."]}, "run_times": {"this_property": ["HSE06 single point with band energies (24 atoms, 18 k-points, bands at 6 k-points): 33 s on 16 vCPUs (AMD EPYC).", "r²SCAN single point with independent-particle optics, 2 runs (24 atoms, 54 k-points): 29 s (1 k-point for the optics, 47 empty bands) and 10 min (88 empty bands) on 4 vCPUs (AMD EPYC).", "Together these used 52 vCPU-minutes."]}}